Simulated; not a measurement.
{"formula": "InMoF6", "space_group": "C2/m", "property": "relaxed structure and formation energy", "method": {"name": "r²SCAN+U+rVV10 (U = 2.7 eV on Mo)", "program": "dft", "known_error": "On oxides and halides with a U in our tests, it missed measured formation enthalpies by 0.03 eV per atom and volumes by 2% on average; but in 131 F-rich crystals, r²SCAN+rVV10, mostly without a U, made every volume smaller than the measured one, by 6% on average. Its competing phases and elements may have used any of our builds. Put on one zero, their energies agreed within 0.13 meV per atom in nine of ten, but about one magnetic run in fifty ended in another state."}, "notes": ["The hull is built from a list of measured and predicted phases of these elements, in the same method. Most of those were relaxed by a learned potential and then loosely by DFT, which in a few left the potential's cell as it was.", "The energies of the metals with a U, and of O₂, F₂ and Cl₂, each have a shift that is fitted to measured formation enthalpies.", "In our tests on fluorides of Cr and Co, the method favoured the metal's higher valence by about 0.2 eV per metal atom, which bears on the energy above the hull.", "A label such as F1 counts that element's sites, in the structure's order.", "The formation energy is relative to fcc In, Mo's fitted energy and F₂'s fitted energy.", "Its gap is called direct or indirect in the zone of the magnetic cell, which is twice as large as the crystal's primitive cell and folds its bands.", "r²SCAN+U+rVV10 can choose the wrong magnetic order, or give one to a crystal that really has none."], "caution": "Some of these results are doubtful; see the notes after them.", "structure": {"cell": {"a": 5.263, "b": 8.11, "c": 5.265, "beta": 102.27}, "sites": [["In", "2a", 0, 0, 0], ["Mo", "2d", 0, 0.5, 0.5], ["F", "4i", 0.2367, 0, 0.7359], ["F", "8j", 0.2407, 0.3423, 0.7554]], "relaxed_in": "r²SCAN+U+rVV10 (U = 2.7 eV on Mo)", "before_relaxation": {"source": "a calculated one from the Alexandria database", "space_group": "C2/m", "cell": {"a": 5.37, "b": 8.721, "c": 5.373, "beta": 102.49}, "sites": [["In", "2a", 0, 0, 0], ["Mo", "2d", 0, 0.5, 0.5], ["F", "4i", 0.2487, 0, 0.7485], ["F", "8j", 0.248, 0.351, 0.7503]]}}, "values": {"formation_energy_eV_per_atom": -2.742, "energy_above_hull_meV_per_atom": 64, "band_gap_eV": 3.18, "gap_is_direct": false, "least_direct_gap_eV": 3.23, "density_g_per_cm3": 4.91, "volume_Å3_per_atom": 13.72, "magnetic_order": "antiferromagnetic", "kind_of_order_is_decided_in_this_method": false, "net_moment_μB_per_formula_unit": 0.0, "dimensions_of_bonding": 2, "is_polar": false, "nearest_neighbours_Å": {"In–F": 2.05, "Mo–F": 2.05}, "neighbours": {"In": "6 F (2 at 2.05 and 4 at 2.10 Å) [InF₆ octahedron, angles 75 to 105°]", "Mo": "6 F (2 at 2.05 and 4 at 2.08 Å) [MoF₆ octahedron, angles 76 to 104°]", "F1": "1 Mo at 2.05 Å and 1 In at 2.05 Å (Mo–F–In 175°)", "F2": "1 Mo at 2.08 Å and 1 In at 2.10 Å (Mo–F–In 104°)"}, "shortest_distances_of_other_pairs_Å": {"In–Mo": 3.3}, "lowest_mixture_of_other_formulas": [{"formula": "MoF3", "space_group": "R-3c", "share_of_atoms": 0.5, "formation_energy_eV_per_atom": -2.793, "structure_is_from": "the Materials Project"}, {"formula": "InF3", "space_group": "Pnma", "share_of_atoms": 0.5, "formation_energy_eV_per_atom": -2.819, "structure_is_by_analogy": true}], "energy_above_that_mixture_meV_per_atom": 64}, "notes_on_the_results": {"notes": ["DFT reaches this structure both by itself and after a learned potential has taken the relaxation's first steps. No distortion of lower symmetry was looked for, except any that an order of spins or orbitals brings, so the crystal may be unstable against one.", "The lowest orders that were compared lie within 1 meV per magnetic atom of each other, so in this method the crystal would order only below about 10 K, if at all, unless other pairs of spins couple more strongly.", "Through its 6 F, In shares edges with 2 Mo, and corners with 2 Mo. Through its 6 F, Mo shares edges with 2 In, and corners with 2 In.", "The strongest bonds, judged by their lengths, form layers, and the shortest contact between those is F–F at 2.78 Å.", "Another structure of this formula, one from Alexandria in space group Fm-3m, lies 9 meV per atom below the crystal. That structure has a formation energy of −2.751 eV per atom and 17.4 Å³ per atom, and is listed with 8 atoms in its primitive cell. On its own mesh of k-points, that structure's gap is 3.3 eV in r²SCAN+U+rVV10 (a full calculation may find another magnetic order, and a gap that differs by about 1 eV).", "The InF₃ in the mixture lies 9 meV per atom below a measured form, which is in space group R-3c (COD 1535574).", "The magnetic order is undecided, since the lowest states are too close to rank with confidence.", "Occupations of the d shells' natural orbitals, out of 1 for each spin, with U = 2.7 eV on Mo: Mo, majority 0.98 × 3, 0.23, 0.22 and minority 0.20, 0.19, 0.10, 0.08, 0.07.", "The gap in r²SCAN+U+rVV10 may be too narrow, but a U on Mo or W can also open a gap in a crystal that is really a metal."]}, "run_times": {"relaxation_and_ground_state": ["The learned potential PET-MAD, first guess at the structure, which DFT may not use (8 atoms): 10 s on 4 vCPUs (Intel Xeon).", "r²SCAN+U+rVV10 single point, 12 runs: from 6 s (8 atoms, 60 k-points, light settings) to 11 s (8 atoms, 192 k-points, spin-polarised, light settings) on 4 vCPUs (AMD EPYC), summing to 1.8 min.", "r²SCAN+U+rVV10 single point, 5 runs (16 atoms, spin-polarised, light settings): from 5 s (96 k-points) to 9 s (90 k-points) on 16 vCPUs (AMD EPYC), summing to 34 s.", "r²SCAN+U+rVV10 relaxation, 8 runs (spin-polarised): from 6 s (8 atoms, 60 k-points, 2 steps) to 15 s (16 atoms, 45 k-points, 10 steps) on 16 vCPUs (AMD EPYC), summing to 96 s.", "r²SCAN+U+rVV10 single point with band energies, 2 runs (16 atoms, 192 k-points, spin-polarised): 19 s (bands at 10 k-points) and 24 s (bands at 100 k-points) on 16 vCPUs.", "Together these used 54 vCPU-minutes."]}}